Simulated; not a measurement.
{"formula": "Ag2In8Sn3", "space_group": "C2/m", "property": "orbital make-up of the electronic states", "method": {"name": "r²SCAN, with Löwdin's projections of the states", "program": "our DFT code", "known_error": "In our tests on 61 crystals, our DFT code and VASP agreed within 0.05 eV on a centre and 1 point on a share nine times in ten, but another choice of orbitals often changes a share by 10 to 60% of itself, and typically moves a centre by 0.1 eV, or by 0.3 for an early metal's d and 0.7 for a metal's p."}, "notes": ["Our DFT code projects the states on free atoms' orbitals, made orthogonal by Löwdin's method, and our own script averages over energy, so counts and shares are approximate.", "A shell's centre is the mean energy of the middle 80% of its filled states, over all its element's atoms, and its marks are the means around their 10% and 90% points. Its count includes its share of the bonds, so a formally empty shell has one too.", "Energies are from the Fermi level, and states are counted down to −12 eV, or −17 for In 5s, In 5p, Sn 5s and Sn 5p. A shell may have gaps between its marks, so its centre is a mean and needn't be a level. Weight in a distant band can pull a mark far out, and the centre too.", "Densities of states are of both spins, and are converged to about 5%, except beside narrow peaks and in dips. Those at the Fermi level are averaged over about 0.1 eV, so beside a steep edge they take in its tail.", "The rest of the states lies in shells that aren't named, such as most elements' outer s, or in no orbital, as between the atoms. Most metals' empty p shells aren't projected on, so their neighbours' counts and shares take in part of that weight.", "These states are calculated without spin–orbit coupling, which would split In 5p and Sn 5p.", "The remaining notes are on the crystal's structure and ground state.", "r²SCAN puts grey tin, the reference for Sn, about 0.1 eV per atom too far below white tin, the metal (against the real difference in Mehl et al., arXiv:2010.07168). So a metal's formation energy can be about 0.1 eV too high for each Sn atom, as our fit to measured intermetallics also finds, with a wide scatter. That changes its energy above the hull only where elemental Sn is a competing phase."], "structure": {"cell": {"a": 15.719, "b": 8.789, "c": 5.293, "beta": 108.32}, "sites": [["Ag", "4i", 0.2206, 0, 0.1298], ["In", "4i", 0.1577, 0, 0.5641], ["In", "4i", 0.3856, 0, 0.5501], ["In", "8j", 0.1504, 0.3014, 0.0225], ["Sn", "2a", 0, 0, 0], ["Sn", "4h", 0, 0.2299, 0.5]], "relaxed_in": "r²SCAN", "starting_structure": "a calculated one from the Alexandria database"}, "values": {"filled_shells": {"Ag 4d": {"electrons_per_atom": 9.7, "centre_eV": -5.49, "lower_mark_eV": -6.1, "upper_mark_eV": -4.5}, "In 5s": {"electrons_per_atom": 1.3, "centre_eV": -4.82, "lower_mark_eV": -8.2, "upper_mark_eV": -1.2}, "In 5p": {"electrons_per_atom": 1.8, "centre_eV": -3.36, "lower_mark_eV": -7.9, "upper_mark_eV": -0.5}, "Sn 5s": {"electrons_per_atom": 1.5, "centre_eV": -6.76, "lower_mark_eV": -9.7, "upper_mark_eV": -2.3}, "Sn 5p": {"electrons_per_atom": 2.4, "centre_eV": -2.98, "lower_mark_eV": -7.3, "upper_mark_eV": -0.6}}, "states_at_the_fermi_level_per_eV_per_atom": 0.37, "mean_states_per_eV_per_atom_in_ranges_from_the_fermi_level": {"−1.5 to 0 eV": 0.44, "−0.3 to 0 eV": 0.37, "0 to 0.3 eV": 0.38, "0 to 1.5 eV": 0.43}, "shares_at_the_fermi_level_percent": {"In 5p": 51, "Sn 5p": 22, "In 5s": 17, "Sn 5s": 4, "Ag 4d": 2, "the rest": 5}, "states_at_the_fermi_level_per_eV_per_atom_of_its_element": {"Ag 4d": 0.039, "In 5s": 0.1, "In 5p": 0.3, "Sn 5s": 0.065, "Sn 5p": 0.35}}, "ground_state": {"method": "r²SCAN", "program": "our DFT code", "energy_above_hull_meV_per_atom": 92, "magnetic_order": "none"}, "notes_on_the_results": {"notes": ["Within 1.5 eV of the Fermi level the density of states, per eV and atom and averaged over about 0.1 eV, is highest (0.50) at −1.25 eV. Within 1.5 eV of the Fermi level it is lowest (0.35) at +0.25 eV."]}, "run_times": {"this_property": ["Our DFT code, r²SCAN single point with density of states (13 atoms, 175 k-points, 1,053-point k-mesh for the density of states): 1.9 min on 16 vCPUs (Intel Xeon)."]}}